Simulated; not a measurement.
{"formula": "Co3In4", "space_group": "R-3m", "property": "magnetic ground state among collinear orders", "method": {"name": "r²SCAN", "program": "dft", "known_error": "On metals of V to Ni other than oxides and halides in our tests, it told rightly whether a magnet has a net moment or is an antiferromagnet in 82 of 96, made strong magnets' net moments 14% too large on average, and gave moments to 13 of 22 that have no magnetic order. Its competing phases and elements may have used any of our builds. Put on one zero, their energies agreed within 0.13 meV per atom in nine of ten, but about one magnetic run in fifty ended in another state."}, "notes": ["The moments are spins alone, and a site's is that within a sphere whose radius is about 0.4 of its atom's shortest bond.", "A label such as Co1 counts that element's sites, in the structure's order.", "r²SCAN puts the magnetic metals Cr, Fe and Co too low in energy beside many of their compounds, so one that has been made can seem unstable, most of all where that element is among its competing phases.", "Plain r²SCAN's moments in the antiferromagnetic metals that we tested were about right where the measured ones are large, but 1 to 2 μB too high where those are about 2 μB or less. Plain r²SCAN also gives moments, small or large, to many metals that have no magnetic order."], "caution": "Some of these results are doubtful; see the notes after them.", "structure": {"cell": {"a": 4.408, "c": 21.361}, "sites": [["Co", "3a", 0, 0, 0], ["Co", "6c", 0, 0, 0.2528], ["In", "6c", 0, 0, 0.1274], ["In", "6c", 0, 0, 0.3774]], "relaxed_in": "r²SCAN", "starting_structure": "a guess, made by putting other elements into a known structure and scaling its cell"}, "values": {"magnetic_order": "antiferromagnetic", "kind_of_order_is_decided_in_this_method": true, "net_moment_μB_per_formula_unit": 0.0, "site_moments_μB": {"Co1": [0.91, -0.91], "Co2": [1.4, -1.4]}, "list_of_orders": [{"order": "the ground state's order (spins opposed in 2/3 of the Co1–Co2 pairs at 3.08 Å and 2/3 of the Co2–Co2 pairs at 4.43 Å)", "energy_meV_per_magnetic_atom": -11.2}, {"order": "parallel spins", "energy_meV_per_magnetic_atom": 0}, {"order": "spins opposed in half of the Co1–Co2 pairs at 3.08 Å and none of the Co2–Co2 pairs at 4.43 Å", "energy_meV_per_magnetic_atom": 10.5}]}, "ground_state": {"method": "r²SCAN", "program": "dft", "energy_above_hull_meV_per_atom": 146}, "notes_on_the_results": {"notes": ["By their coarse meshes of k-points, the list's energies can be several meV off.", "Spins are opposed in 2/3 of the Co1–Co2 pairs at 3.07 Å and in 2/3 of the Co2–Co2 pairs at 4.28 Å. The spins form alternating (110) layers, 2.2 Å apart.", "This is the lowest state found from ten collinear starts. The list's distances and energies, per Co, are from rougher runs with fewer k-points, on the structure relaxed from parallel spins. With the two compared states relaxed and with the full k-points, this state lies 14.9 meV per Co below parallel spins. The list leaves out further states, from +10.7 up.", "In its magnetic order, a distortion strains the crystal by up to 0.6% and shifts atoms by up to 0.02 Å, which is averaged out in the structure that is given."]}}